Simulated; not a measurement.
{"formula": "TlPbI3", "space_group": "Cmcm", "property": "relaxed structure and ground state", "method": {"name": "vdW-DF2", "program": "VASP 6.6.1", "in_general": "The crystal is relaxed with density functional theory in VASP, a plane-wave PAW code, using vdW-DF2, a nonlocal van der Waals functional, with spin. DFT starts from a learned potential's guess (PET-MAD or PET-OMat) where that lies near the starting structure, and from the starting structure too where the guess goes far. A few collinear magnetic orders are tried wherever a moment survives, and the relaxation keeps the starting symmetry unless such an order lowers it. All this is at 0 K, for perfectly ordered crystals, without zero-point energy, spin–orbit coupling or a Hubbard U. VASP gives the energies, forces and stresses, and our own optimiser moves the atoms and the cell, with the stress corrected for the finite cutoff.", "caveats": ["Spin–orbit coupling, which is left out, may narrow this gap. In our tests on 186 insulators with lead, pooled over methods from PBE and r²SCAN to hybrids and G₀W₀, it took 0.3 eV off the gap in the median, and up to 1.4."]}, "structure": {"cell": {"a": 4.813, "b": 15.694, "c": 12.313}, "sites": [["Tl", "4c", 0, 0.2499, 0.25], ["Pb", "4a", 0, 0, 0], ["I", "4c", 0, 0.9205, 0.25], ["I", "8f", 0, 0.3577, 0.558]], "relaxed_in": "vdW-DF2", "starting_structure": "a measured one from the Crystallography Open Database", "before_relaxation": {"space_group": "Cmcm", "cell": {"a": 4.625, "b": 14.885, "c": 11.857}, "sites": [["Tl", "4c", 0, 0.2489, 0.25], ["Pb", "4a", 0, 0, 0], ["I", "4c", 0, 0.9224, 0.25], ["I", "8f", 0, 0.3564, 0.5565]]}}, "values": {"volume_Å3_per_atom": 46.5, "density_g_per_cm3": 5.66, "formation_energy_eV_per_atom": -0.75, "band_gap_eV": 2.04, "least_direct_gap_eV": 2.04, "magnetic_order": "none"}, "measured": ["Measured at an unlisted temperature: a = 4.625 Å, b = 14.885 Å and c = 11.857 Å (Zeitschrift für Naturforschung B 32, 975, 1977; COD 7221381). The relaxed volume is 13.9% larger. In the measured cell, the relaxed fractional coordinates put every atom within 0.03 Å of its measured place."], "notes_on_the_results": {"notes": ["Relaxed TlPbI₃: space group Cmcm, 10 atoms in the primitive cell, 46.50 Å³ per atom, 5.66 g/cm³", "Neighbours: Tl has 8 I (2 at 3.60, 4 at 3.77 and 2 at 4.15 Å). Pb has 6 I (2 at 3.32 and 4 at 3.36 Å) [PbI₆ octahedron, angles 87 to 93°]. I1 has 2 Pb at 3.32 Å and 2 Tl at 3.60 Å. I2 has 2 Pb at 3.36 Å (91° apart) and 3 Tl (2 at 3.77 and 1 at 4.15 Å).", "Formation energy: −0.750 eV per atom, from hcp Tl (space group P6_3/mmc), fcc Pb (space group Fm-3m) and solid I₂ (space group Cmce).", "Magnetism: no moments survive from a start with parallel spins.", "Band gap (vdW-DF2): 2.04 eV, direct, at the zone-boundary point k = (0, 1, 0). Spin–orbit coupling, which is left out, may narrow this gap. In our tests on 186 insulators with lead, pooled over methods from PBE and r²SCAN to hybrids and G₀W₀, it took 0.3 eV off the gap in the median, and up to 1.4. Here k is in the reciprocal axes of the conventional cell."]}, "run_times": {"this_calculation": ["VASP, vdW-DF2 single point (10 atoms, 12 k-points, spin-polarised, light settings): 96 s on 16 vCPUs (AMD EPYC).", "The learned potential PET-OMat, finite-difference Hessian to precondition DFT's relaxation, 2 runs (10 atoms): 7 to 9 s each on 4 vCPUs (Intel Xeon).", "VASP, vdW-DF2 relaxation, 2 runs (10 atoms): 3.8 min (12 k-points, 5 steps) and 6.8 min (48 k-points, 4 steps) on 16 vCPUs.", "VASP, vdW-DF2 single point with band energies (10 atoms, 24 k-points, bands at 62 k-points): 4.1 min on 16 vCPUs (AMD EPYC).", "Together these used 4.4 vCPU-hours."]}}